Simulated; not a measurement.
{"formula": "LiSrBO3", "space_group": "P2_1/c", "property": "relaxed structure and ground state", "method": {"name": "r²SCAN0", "program": "dft", "in_general": "The crystal is relaxed with density functional theory in a plane-wave PAW code, using r²SCAN0, a hybrid of r²SCAN with a quarter of exact exchange, with spin. DFT starts from a learned potential's guess (PET-MAD or PET-OMat) where that lies near the starting structure, and from the starting structure too where the guess goes far. A few collinear magnetic orders are tried wherever a moment survives, and the relaxation keeps the starting symmetry unless such an order lowers it. All this is at 0 K, for perfectly ordered crystals, without zero-point energy, spin–orbit coupling, a Hubbard U or long-range dispersion forces. Here r²SCAN relaxes each crystal first and searches its magnetic orders. r²SCAN0 then relaxes it again on a coarser k-mesh, and its energy is corrected to the usual mesh by the change that r²SCAN shows between the two. In HSE06, where we tested it, that leaves an error of about 2 meV per atom in an insulator, and up to 20 in a metal. Where both functionals give a crystal no moments and a gap of over 0.15 eV, and r²SCAN shows that the coarser mesh displaces its structure, that is corrected in the same way."}, "structure": {"cell": {"a": 6.462, "b": 6.662, "c": 7.657, "beta": 122.77}, "sites": [["Li", "4e", 0.091, 0.0919, 0.1935], ["Sr", "4e", 0.3353, 0.6237, 0.1346], ["B", "4e", 0.2354, 0.1348, 0.9256], ["O", "4e", 0.0584, 0.1118, 0.7171], ["O", "4e", 0.2565, 0.5093, 0.562], ["O", "4e", 0.3847, 0.2005, 0.4923]], "relaxed_in": "r²SCAN0", "starting_structure": "a measured one from the Crystallography Open Database", "before_relaxation": {"space_group": "P2_1/c", "cell": {"a": 6.48, "b": 6.68, "c": 7.702, "beta": 123.11}, "sites": [["Li", "4e", 0.0928, 0.0914, 0.193], ["Sr", "4e", 0.3344, 0.6238, 0.1324], ["B", "4e", 0.2384, 0.1326, 0.927], ["O", "4e", 0.0618, 0.1105, 0.7178], ["O", "4e", 0.2596, 0.5103, 0.5633], ["O", "4e", 0.3867, 0.2007, 0.494]]}}, "values": {"volume_Å3_per_atom": 11.55, "density_g_per_cm3": 3.68, "formation_energy_eV_per_atom": -2.887, "band_gap_eV": 7.4, "least_direct_gap_eV": 7.66, "magnetic_order": "none"}, "measured": ["Measured at an unlisted temperature: a = 6.480 Å, b = 6.680 Å, c = 7.702 Å and β = 123.11° (Cheng et al., Chemistry of Materials 13, 1841, 2001; COD 4001744). The relaxed volume is 0.8% smaller. In the measured cell, the relaxed fractional coordinates put every atom within 0.03 Å of its measured place."], "notes_on_the_results": {"notes": ["Relaxed LiSrBO₃: space group P2_1/c, 24 atoms in the primitive cell, 11.55 Å³ per atom, 3.68 g/cm³", "Neighbours: Li has 5 O at 1.94 to 2.16 Å. Sr has 7 O at 2.50 to 2.70 Å. B has 3 O (1 at 1.36, 1 at 1.37 and 1 at 1.38 Å). O1 has 1 B at 1.38 Å, 2 Li at 1.99 and 2.00 Å and 2 Sr at 2.51 and 2.70 Å. O2 has 1 B at 1.37 Å, 2 Li at 1.94 and 2.10 Å and 2 Sr at 2.50 and 2.55 Å. O3 has 1 B at 1.36 Å, 1 Li at 2.16 Å and 3 Sr (1 at 2.52, 1 at 2.53 and 1 at 2.69 Å). The shortest Li–B distance is 2.34 Å, Li–Li 2.81 Å, Sr–B 2.99 Å, Li–Sr 3.16 Å and Sr–Sr 3.83 Å.", "Formation energy: −2.887 eV per atom, from bcc Li (space group Im-3m), fcc Sr (space group Fm-3m, ferromagnetic in the lowest state that our search found in r²SCAN0, unlike the real metal), α-rhombohedral B (space group R-3m) and O₂ molecules.", "Magnetism: no moments.", "r²SCAN had relaxed the crystal to 11.70 Å³ per atom.", "Band gap (r²SCAN0): 7.40 eV, indirect, from the zone-boundary point k = (0.5, 0, 0) to Γ. The least direct gap is 7.66 eV, at a point near k = (0.02, 0, 0.06). On this structure r²SCAN's gap is 5.22 eV, and its least direct gap is 5.47 eV. Here k is in the reciprocal axes of the conventional cell."]}, "run_times": {"this_calculation": ["The learned potential PET-MAD, first guess at the structure, which DFT may not use (24 atoms): 10 s on 4 vCPUs (Intel Xeon).", "r²SCAN single point, 2 runs (24 atoms): 4 s (12 k-points) and 12 s (36 k-points, spin-polarised) on 4 vCPUs (AMD EPYC).", "r²SCAN single point, 2 runs (24 atoms, 150 k-points): 7 to 19 s each on 16 vCPUs.", "r²SCAN relaxation (24 atoms, 36 k-points, 6 steps): 6 s on 16 vCPUs (AMD EPYC).", "r²SCAN0 relaxation (24 atoms, 12 k-points, 6 steps): 37 s on 16 vCPUs (Intel Xeon).", "r²SCAN single point with band energies (24 atoms, 36 k-points, bands at 86 k-points): 7 s on 16 vCPUs (AMD EPYC).", "r²SCAN single point with band energies, 2 runs (24 atoms, 36 k-points, bands at 10 k-points): 7 to 8 s each on 4 vCPUs (AMD EPYC).", "r²SCAN0 single point with band energies (24 atoms, 3×3×3 k-mesh, bands at 2 k-points): 22 s on 16 vCPUs (Intel Xeon).", "Together these used 29 vCPU-minutes."]}}